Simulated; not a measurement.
{"formula": "CH4EuNaO7P2", "space_group": "P2_1/c", "property": "magnetic ordering temperature, exchange couplings and magnons", "method": {"name": "r²SCAN+U (U = 5.4 eV on Eu) linear response, with a classical Monte Carlo", "program": "The DFT code and UppASD 6.0.2", "known_error": "Our tests had too few crystals with such spins to give its error."}, "notes": ["These values belong to the calculated collinear order, which may well not be the real one, and another order would have others.", "The spins are turned slightly, with all the electrons free to relax, and the energy is mapped on E = −Σ J e·e over pairs of unit vectors, so a positive J favours parallel spins.", "The response is on a k-mesh of 30 points, with 652 empty bands and a smearing of 0.05 eV.", "The Curie–Weiss temperature is much rougher than an ordering temperature, and can have the wrong sign where couplings compete.", "With the same couplings, quantum spins S would have mean-field and Curie–Weiss temperatures (S + 1)/S times as large as these classical ones.", "The model leaves out the spins' dipolar energy, which matters where they order at a few kelvin.", "With a U the couplings and magnons may still be too strong. Classical spins order too low, which can hide that in the temperature.", "The remaining notes are on the crystal's structure and ground state.", "r²SCAN puts Eu's filled 4f levels too high, which narrows the gap of a compound of divalent Eu or closes it, and its volume can be 5% too small. It also binds trivalent Eu too weakly, by about 0.6 eV for each Eu atom beyond its usual error, in our test against measurement.", "Beside the open 4f shell of trivalent Ce, Eu or Yb, the gap in r²SCAN+rVV10 usually opens at the 4f levels, and was 4 to 8 times too narrow in our tests on five oxides.", "r²SCAN+rVV10 can choose the wrong magnetic order, or give one to a crystal that really has none."], "caution": "Some of these results are doubtful; see the notes after them.", "values": {"curie_temperature_K": null}, "structure": {"cell": {"a": 6.665, "b": 14.862, "c": 6.661, "beta": 90.67}, "sites": [["Na", "4e", 0.1909, 0.0311, 0.1328], ["Eu", "4e", 0.3248, 0.5971, 0.1035], ["H", "4e", 0.0019, 0.1907, 0.2552], ["H", "4e", 0.1319, 0.7109, 0.433], ["H", "4e", 0.1884, 0.2069, 0.8929], ["H", "4e", 0.32, 0.2462, 0.6813], ["C", "4e", 0.2947, 0.1876, 0.7766], ["P", "4e", 0.1772, 0.1001, 0.6308], ["P", "4e", 0.4662, 0.6599, 0.6066], ["O", "4e", 0.0046, 0.6408, 0.9726], ["O", "4e", 0.0626, 0.6626, 0.36], ["O", "4e", 0.1314, 0.0209, 0.7714], ["O", "4e", 0.3265, 0.0627, 0.4746], ["O", "4e", 0.3523, 0.5987, 0.7482], ["O", "4e", 0.3605, 0.7498, 0.0701], ["O", "4e", 0.4915, 0.1126, 0.0929]], "relaxed_in": "r²SCAN+rVV10", "starting_structure": "a measured one from the Crystallography Open Database"}, "ground_state": {"method": "r²SCAN+rVV10", "program": "dft", "energy_above_hull_meV_per_atom": 64, "magnetic_order": "ferromagnetic", "kind_of_order_is_decided_in_this_method": false}, "notes_on_the_results": {"notes": ["None of the figures below is given as a value, since its Eu has the moment of the trivalent ion, whose real orbital moment cancels its spin, so that the real crystal may lack the model's spins on Eu.", "In this calculation it is an insulator. Its spins are Eu 6.00 μB, with what they induce around them.", "The chief couplings in meV, each with the first atom's number of such neighbours: Eu–Eu +0.04 (1 at 3.97 Å), +0.02 (1 at 5.37 Å), +0.01 (2 at 5.63 Å).", "All of one atom's couplings add up to: Eu +0.11 meV. The model fades them out between 7 and 14 Å, and each sum is of the faded ones, though the chief couplings are given whole.", "In the model this order is stable against every small turn, so no spiral, canting or other order lies lower.", "In a classical Monte Carlo (UppASD) it orders at 0.26 K, against 0.41 K in mean field. The Curie–Weiss temperature is +0.41 K for these classical spins.", "Magnons, by UppASD's linear spin-wave theory without anisotropy: their band is 0.06 meV wide, and the stiffness D of ħω = Dq² is 0.15 meV Å², the geometric mean of three principal values that run from 0.11 to 0.18. That is an exchange stiffness A of 0.00 pJ/m.", "In our tests this response put near neighbours' couplings up to about 4 meV too far in favour of the order that it started from. With couplings as weak as these, that can decide whether the order is stable, and raise its temperature and its magnons' energies and speeds.", "The remaining notes are on the crystal's structure and ground state.", "Its Eu has a moment of about 6 μB, which marks it as trivalent, or nearly so. The real trivalent ion has no moment in its ground state, since its orbital moment, which is left out here, cancels its spin. r²SCAN+rVV10 also puts its one empty majority-spin 4f level at or just above the Fermi level, which closes any real gap or makes it far too narrow.", "The magnetic order is undecided, since the lowest states are too close to rank with confidence.", "The gap depends on the order: in r²SCAN+rVV10 and on the same k-points, another state, with opposed spins and no net moment, has a gap that is 0.05 eV wider."]}, "run_times": {"this_property": ["r²SCAN+U single point (64 atoms, 24 k-points, spin-polarised, light settings): 25 s on 16 vCPUs (AMD EPYC).", "r²SCAN+U single point with exchange couplings (64 atoms, 30 k-points, spin-polarised): 31 min on 32 vCPUs (AMD EPYC).", "UppASD, classical Heisenberg Monte Carlo temperature scan with the model's ground state and spin waves (4 spins and 136 couplings per cell, supercells of some thousands of spins): 16 s on 16 vCPUs (Intel Xeon).", "Together these used 17 vCPU-hours."]}}